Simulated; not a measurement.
{"formula": "La4Te3S", "space_group": "Cmmm", "property": "plasma frequency and Fermi velocity", "method": {"name": "r²SCAN+rVV10", "program": "The DFT code and BoltzTraP2 26.3.1", "known_error": "In our tests on 28 metals, its plasma frequencies missed the measured ones by 13% in the median and were mostly too high, most of all in the magnets Fe and FeSn, at 1.7 and 2.6 times the measured."}, "notes": ["BoltzTraP2 interpolated the bands from 992 irreducible k-points. The sums over the Fermi surface are at 300 K, without spin–orbit coupling. The plasma frequency is Drude's, unscreened. All electrons are taken to have one mean free path λ, which isn't calculated. Correlations that make electrons heavier are left out."], "caution": "The crystal's structure or ground state is in some doubt; see the notes after the results.", "structure": {"cell": {"a": 9.01, "b": 12.663, "c": 4.441}, "sites": [["La", "4g", 0.2197, 0, 0], ["La", "4j", 0, 0.2318, 0.5], ["Te", "2c", 0.5, 0, 0.5], ["Te", "4e", 0.25, 0.25, 0], ["S", "2d", 0, 0, 0.5]], "relaxed_in": "r²SCAN+rVV10", "starting_structure": "a calculated one from the Alexandria database"}, "values": {"plasma_frequency_eV": 2.42, "rms_fermi_velocity_1e5_m_per_s": 4.07, "resistivity_times_mean_free_path_1e-16_ohm_m2": 36.7, "lowest_plasma_frequency_eV": 1.84, "highest_plasma_frequency_eV": 2.99, "resistivity_times_mean_free_path_along_best_axis_1e-16_ohm_m2": 25.2, "resistivity_times_mean_free_path_along_worst_axis_1e-16_ohm_m2": 58.4}, "ground_state": {"method": "r²SCAN+rVV10", "program": "dft", "energy_above_hull_meV_per_atom": 27, "magnetic_order": "none"}, "notes_on_the_results": {"notes": ["The plasma frequency is 2.99 eV along c, 2.27 along b and 1.84 along a, with a root mean square of 2.42. On their own k-mesh, these sums have 0.43 states per eV and atom at the Fermi level.", "The resistivity times λ is 25.2 × 10⁻¹⁶ Ω m² along c, 40.0 along b and 58.4 along a, with a harmonic mean of 36.7.", "The remaining notes are on the crystal's structure and ground state.", "Another structure of this formula, one from Alexandria in space group R-3m, lies 11 meV per atom below the crystal."]}, "run_times": {"this_property": ["r²SCAN+rVV10 single point with band energies, 7 runs (8 atoms, 225 k-points): from 11 s (bands at 63 k-points) to 31 s (bands at 992 k-points) on 16 vCPUs, summing to 2.0 min.", "BoltzTraP2, band interpolation and Boltzmann transport, 4 runs (8 atoms, 5 bands): from 3 s (152 irreducible k-points) to 9 s (992 irreducible k-points) on 4 vCPUs (AMD EPYC), summing to 21 s.", "Together these used 34 vCPU-minutes."]}}